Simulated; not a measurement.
{"formula": "Ba2PbTe3", "space_group": "Immm", "property": "refractive index and optical absorption", "method": {"name": "r²SCAN with spin–orbit coupling, by independent particles, with the shift that would give HSE06's gap without the coupling, and without excitons, local fields or phonons", "program": "dft", "known_error": "In our tests it missed 15 measured gaps of compounds of Tl, Pb or Bi by 0.4 eV on average, mostly too low, and eight refractive indices were 4% too high."}, "notes": ["Each transition is smeared by 0.1 eV, which limits how well an onset is placed.", "The remaining notes are on the crystal's structure and ground state.", "Without spin–orbit coupling, the gap in r²SCAN+rVV10 of a compound of Pb, Bi or Po can be far wider than the real one, as it is in PbTe and Bi₂Te₃.", "With spin–orbit coupling a gap in r²SCAN+rVV10 is usually too narrow, so it needn't be nearer the real one than the gap without."], "values": {"refractive_index_at_long_wavelengths": 2.92, "electronic_permittivity": 8.56, "refractive_index_at_589_nm": 3.87, "refractive_index_at_589_nm_by_polarisation": {"along a": 3.65, "along b": 4.54, "along c": 3.43}, "birefringence_at_long_wavelengths": 0.303, "birefringence_at_589_nm": 1.109, "abbe_number": null, "onset_of_direct_absorption_at_1_per_μm_eV": 1.86, "onset_above_band_gap_eV": 0.1, "onset_of_direct_absorption_at_10_per_μm_eV": 1.91, "direct_absorption_at_589_nm_per_μm": 23, "efficiency_of_an_ideal_solar_cell_0.5_μm_thick_by_direct_absorption_percent": 24.2}, "structure": {"cell": {"a": 4.839, "b": 6.863, "c": 14.536}, "sites": [["Ba", "4i", 0, 0, 0.3323], ["Pb", "2a", 0, 0, 0], ["Te", "2d", 0.5, 0, 0.5], ["Te", "4j", 0.5, 0, 0.1568]], "relaxed_in": "r²SCAN+rVV10", "starting_structure": "a calculated one from the Alexandria database"}, "ground_state": {"method": "r²SCAN+rVV10", "program": "dft", "energy_above_hull_meV_per_atom": 32, "magnetic_order": "none"}, "notes_on_the_results": {"notes": ["Every transition is moved up by 0.22 eV, which without the coupling would make the least direct gap 2.21 eV, as in HSE06. The coupling narrows r²SCAN's least direct gap by 0.35 eV, to 1.64 eV, which the shift makes 1.86 eV. It narrows r²SCAN's band gap by 0.45 eV, and the same change turns the 2.21 eV in HSE06 into 1.76 eV.", "The absorption at 589 nm is rough: near that height above the edge, a sum on this k-mesh without the coupling is up to 30% off the converged absorption.", "Some polarisation reaches 1 per μm at 1.86 eV, and at 1.96 eV all of them do, a spread of 0.11 eV. By axis, it is first reached at 1.86 eV along a, 1.86 eV along b and 1.96 eV along c.", "Up to 9 eV, the mean ε₂, smoothed by 0.1 eV, has peaks of 9.1 at 2.2 eV and 11 at 3.8 eV.", "Light of 589 nm lies above the direct gap, so the index there is the real part of a complex one, which we haven't tested and which can change fast with the wavelength. The mean index doesn't rise from 656 nm to 486, where it is 4.01 and 3.05, so it has no Abbe number.", "The mean indices, the absorption, its onsets and the efficiency are from n and k averaged over the three principal polarisations, whose permittivities are the eigenvalues of the complex tensor. The electronic permittivity is the mean of those eigenvalues in the static limit, and so needn't be the mean index squared. At 589 nm the three polarisations have indices of 3.43, 3.65 and 4.54, and coefficients 4πk/λ of 2.6, 6.5 and 59 per μm. Where the polarisations differ much, a real film or powder can be far from their mean, depending on its grains' size and orientation.", "Sunlight (AM1.5G) offers 20.8 mA/cm² above the band gap of 1.76 eV, of which a film 500 nm thick on a mirror, with no reflection at its front, absorbs 18.1 by direct transitions. With only the radiative loss of a perfect absorber with that gap, a film's efficiency would be 24.2%.", "Without the coupling, by the same functional and shift, absorption would reach 1 per μm at 2.21 eV, which is at its band gap of 2.21 eV; the spread between polarisations would be 0.46 eV; the index at 589 nm would be 3.55; a film's efficiency would be 18.4%."]}, "run_times": {"this_property": ["r²SCAN single point, 2 runs (6 atoms): 10 s (48 k-points) and 19 s (160 k-points) on 4 vCPUs (Intel Xeon).", "r²SCAN single point with band energies, 3 runs (6 atoms, 48 k-points): from 14 s (bands at 15 k-points) to 23 s (bands at 63 k-points) on 4 vCPUs (Intel Xeon), summing to 54 s.", "HSE06 single point with band energies (6 atoms, 48 k-points, bands at 3 k-points): 20 s on 16 vCPUs (Intel Xeon).", "r²SCAN+SOC single point with band energies (6 atoms, 48 k-points, with a search for the band edges over many further k-points): 9 s on 16 vCPUs (AMD EPYC).", "r²SCAN+SOC single point with independent-particle optics (6 atoms, 48 k-points, 3,072-point k-mesh for the optics, 184 bands): 8.0 min on 16 vCPUs (Intel Xeon).", "r²SCAN single point with independent-particle optics (6 atoms, 48 k-points, 3,072-point k-mesh for the optics, 92 bands): 57 s on 16 vCPUs (Intel Xeon).", "r²SCAN single point with independent-particle optics (6 atoms, 64 k-points, 32-point k-mesh for the optics, 92 bands, k·p interpolation between the k-points): 65 s on 4 vCPUs (Intel Xeon).", "Together these used 2.7 vCPU-hours."]}}